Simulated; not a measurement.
{"property": "binding of a point defect to a dislocation", "host": "BN", "host_structure": "zinc-blende", "dislocation": "perfect screw dislocation", "burgers_vector": "1/2⟨110⟩, 2.55 Å long", "line": "⟨110⟩", "form": "another bonding, which relaxed from the start 'shuffle set, in the middle of a six-membered ring' (rings as seen along the line)", "defect": "Se in place of N", "series": ["Substitutes for N, and its vacancy, at the perfect screw dislocation (glide set) in c-BN, by defect", "Se in place of N at the dislocations of c-BN, by dislocation"], "definition": "The defect's energy in the perfect crystal less that at its best place found at the core, each over the same cell without it, so that a positive value means attraction. The defect is defined by the atoms added and removed, and may take any shape. The main value has the Fermi level at the middle of each method's own gap, and on each side the charge that HSE06 makes stable there, among those found. The cores' own bands keep their filling.", "cell": "A periodic cell of 576 atoms, 10.2 Å long along the line, has two straight dislocations of opposite sign. Each lies 13 Å from the nearest other, and the cell was strained to cancel its mean stress, except along the line. They were begun undissociated, and the cell is too small for widely split partials. One dislocation takes the defect.", "method": "Plane-wave PAW DFT in our DFT code, at 0 K, with no vibrations or spin–orbit coupling. Every run has a cutoff of 330 eV (the middle of its fade, and below the program's default for many elements) and Gaussian smearing of 0.01 eV. r²SCAN relaxed the structures, at its own lattice. The values in HSE06 and a dielectric-dependent r²SCAN hybrid (22.4% exact exchange, which is 1/ε∞ in r²SCAN) are single points on those. Each supercell's energy follows our DFT code's search for lower electronic states, magnetic ones included. The reference is a perfect supercell of 576 atoms with the same length along the line. Forces are under 0.02 eV/Å, at the k-point (¼, ¼, ¼). Charged cells have Kumagai and Oba's correction, with r²SCAN's static permittivity (a mean of 6.9), and the two cells are aligned by the potential at the atoms farthest from the cores. A charge counts only where our own test finds its carriers bound to the defect, and not spread through the cell or along a core. A carrier that only a hybrid's own relaxation would trap is missed.", "search": "At the core the learned potential PET-MAD made 53 relaxations, from unlike sites and from random leaps. At each charge of the main search another learned potential relaxed 28 starts. DFT relaxed 14 structures: the lowest of those and some sites picked for their strain or bonding, and at other charges its own lowest and some with a bond opened. The perfect crystal was searched likewise, with 3 in DFT.", "known_errors": "This kind of calculation missed its small check against measurements. In Si, r²SCAN binds neutral O 44% and neutral B 90% more strongly than measured, and neutral Au 53% more weakly, though measurements average over sites. A weaker check of sites, mostly against images of nitride alloys, passed with 9 of 10: in eight cases in GaN, AlN and diamond (four from one experiment) r²SCAN puts the solute on the observed side of the core, as its size alone would, and in GaN it picks the dislocation that gathers more Al, but not the one that gathers more Mg. Binding energies in other hosts, and the charge levels, are unchecked. In 15 repeats, a cell with 1.8 times the atoms changed r²SCAN's binding by 0.025 eV (3%) on average, and by up to 0.08 eV (20%) for a charged dopant in GaAs. In 5, a longer line changed it by 0.016 eV (1%) on average. In 29 random cases, two searches from different seeds, one twice as wide and neither with exchanges of atoms, gave main values within 0.05 eV in 25. For a vacancy and an interstitial in SiC they differed by 0.6 and 0.7 eV (19 and 66%). In 6 cases the energy at some charge differed by over 0.1 eV, so the other charges and the levels are less sure. On 67 bindings in 14 semiconductors, r²SCAN in VASP differed by 0.024 eV (2%) on average, and at most by 0.18 eV (43%), for Cu in InP. That leaves out five in which VASP ended in another spin state, and those in which it gave no value. In 58 tests of r²SCAN, PBEsol and RPBE on small cells, these settings gave forces within 0.5% of those at 600 eV with the default cores.", "charge": {"at_the_core": 1, "in_the_perfect_crystal": 1}, "binding_energy_eV": {"r²SCAN": 1.22, "HSE06": 1.23, "dielectric-dependent r²SCAN hybrid": 1.22}, "agreement": "All find attraction. They span 0.01 eV, or 1% of their mean size.", "by_charge": {"+1": {"r²SCAN at the core": "4 B at 1.80–1.96 Å, 0.0 μB", "r²SCAN in the perfect crystal": "4 B at 1.84–1.85 Å, 0.0 μB", "binding_eV": {"r²SCAN": 1.22, "HSE06": 1.23}}, "0": {"r²SCAN at the core": "4 B at 1.79–1.96 Å, 1.0 μB", "r²SCAN in the perfect crystal": "leaves electrons in a band"}, "−1": {"r²SCAN at the core": "4 B at 1.80–1.97 Å, 0.0 μB", "r²SCAN in the perfect crystal": "leaves electrons in a band"}, "−3": {"r²SCAN at the core": "leaves electrons in a band", "r²SCAN in the perfect crystal": "not calculated"}}, "charge_levels": {"about": "Transitions between the charges that count, in eV above the perfect crystal's valence edge, so with no shallow, hydrogen-like ones. HSE06 has only the charges that r²SCAN makes stable, or nearly so, in or near its gap, at the core or in the crystal. The core's are given only within the window in which the clean core stays neutral, as judged by the clean array's bands and by opening or forming a bond to trap two carriers, with like trials of one.", "r²SCAN": {"crystal's_gap": 5.0, "in_the_perfect_crystal": "none found", "window": [1.66, 3.68], "at_the_core": {"+1/0": 3.11, "0/−1": 3.2}, "binding_eV_with_the_Fermi_level_at_the_window's_ends": [1.22, 2.27]}, "HSE06": {"crystal's_gap": 5.79, "in_the_perfect_crystal": "none found", "window": [1.71, 4.51], "at_the_core": {"+1/−1": 3.75}, "binding_eV_with_the_Fermi_level_at_the_window's_ends": [1.23, 2.75]}}, "by_place": {"about": "r²SCAN's binding at each unlike place that it relaxed, with the charge +1 there and in the perfect crystal.", "columns": ["x from the core's middle (Å)", "y", "the clean site's volume (% over the crystal's)", "nearest atoms", "binding (eV)"], "rows": [[1.8, 1.8, 4.9, "4 B at 1.80–1.96 Å", 1.22], [2.6, -0.3, -1.1, "4 B at 1.84–1.90 Å", 0.7], [-1.9, -0.2, 1.5, "4 B at 1.83–1.93 Å", 0.29], [-6.2, -6.5, 0.4, "4 B at 1.85 Å", 0.15, "between the dislocations"], [0.5, -0.3, 11.2, "3 B at 1.69–1.84 Å", -0.37]]}, "structures_in_r²SCAN": {"about": "Of the main states. Atoms are given in Å from the guest, with z along the line, and at the core y normal to {111}. The crystal's nearest neighbours are 1.56 Å apart. A Löwdin charge depends on its basis, and suits only a comparison of the two places.", "clean_core": {"period_ang": 2.55, "in_5.11_ang_of_line": {"rings_of_3_4_5_or_7_atoms": {}, "atoms_without_their_four_usual_neighbours": {"B bonded to 3 N": 2, "N bonded to 3 B": 2}}, "shortest_and_longest_bonds_ang": {"B–N": [1.35, 1.72]}, "least_and_greatest_bond_angle_deg": [99, 122]}, "at_the_core": {"ang_from_the_core's_middle": 2.5, "clean_site's_Voronoi_volume_percent_over_the_crystal's": 4.9, "clean_site's_neighbours": {"B": 4}, "electron's_potential_energy_at_the_clean_site_over_the_far_atoms'_eV": 0.21, "nearest_atoms": "4 B at 1.80–1.96 Å", "ang_off_its_site": 0.09, "host_atoms_that_moved_over_0.3_bonds": 0, "Lowdin_charge_e": 0.88, "moment_added_to_the_cell_muB": 0.0, "charge_correction_eV": 0.15, "atoms": ["Se 0.00 0.00 0.00", "B -0.87 0.68 -1.42", "B 1.75 0.66 -0.14", "B 0.13 -1.83 -0.49", "B -0.89 0.69 1.60", "N 0.93 -2.14 0.81", "N -2.31 0.11 -0.94", "N 0.01 0.07 2.58", "N 2.34 0.06 1.10", "N -0.77 2.20 -1.19", "N -1.27 -2.22 -0.68", "N 0.03 0.05 -2.66", "N 1.53 2.19 -0.05", "B 0.11 -1.56 2.18", "N -0.78 2.20 1.44", "N 2.32 0.07 -1.49", "B -2.35 -1.39 -0.67"]}, "in_the_perfect_crystal": {"nearest_atoms": "4 B at 1.84–1.85 Å", "ang_off_its_site": 0.0, "host_atoms_that_moved_over_0.3_bonds": 0, "Lowdin_charge_e": 0.94, "moment_added_to_the_cell_muB": 0.0, "charge_correction_eV": 0.16, "atoms": ["Se 0.00 0.00 0.00", "B -0.87 0.62 1.50", "B -0.87 0.62 -1.50", "B 1.74 0.62 0.00", "B 0.00 -1.85 0.00", "N -0.01 0.01 2.61", "N -0.01 0.01 -2.61", "N 2.28 0.01 -1.30", "N 2.28 0.01 1.30", "N 0.75 -2.15 -1.30", "N 0.75 -2.15 1.30", "N -1.50 -2.15 0.00", "N -2.27 0.01 1.32", "N 1.52 2.14 0.00", "N -2.27 0.01 -1.32", "N -0.76 2.14 1.32", "N -0.76 2.14 -1.32"]}}, "run_times": ["r²SCAN relaxation of the host alone in the dipole's cell, with a search for lower electronic states, in our DFT code (576 atoms): 15 s on one H100.", "a search of a defect's sites and shapes, with the learned potential PET-MAD, 2 runs (576 atoms): 366 to 519 s each on 16 vCPUs (AMD EPYC 9755).", "r²SCAN relaxation of the defect in the dipole's cell, with a search for lower electronic states, in our DFT code, 14 runs (576 atoms): 15 to 32 s each on one H100.", "relaxations with a learned potential, and not DFT, 7 runs (576 atoms): 8 to 15 s each on one shared H100.", "r²SCAN relaxation of the host after the guest has left, in the dipole's cell, with a search for lower electronic states, in our DFT code, 2 runs (576 atoms): 21 to 23 s each on one H100.", "HSE06 single point of the defect in the dipole's cell, with a search for lower electronic states, in our DFT code, 3 runs (576 atoms): 25 to 29 s each on one H100.", "HSE06 single point of the host alone in the dipole's cell, with a search for lower electronic states, in our DFT code (576 atoms): 22 s on one H100.", "r²SCAN relaxation of carriers that the clean core traps, in the dipole's cell, with a search for lower electronic states, in our DFT code, 8 runs (576 atoms): 23 to 86 s each on one H100.", "HSE06 single point of carriers that the clean core traps, in the dipole's cell, with a search for lower electronic states, in our DFT code (576 atoms): 24 s on one H100.", "dielectric-dependent r²SCAN hybrid single point of the defect in the dipole's cell, with a search for lower electronic states, in our DFT code (576 atoms): 33 s on one H100.", "dielectric-dependent r²SCAN hybrid single point of the host alone in the dipole's cell, with a search for lower electronic states, in our DFT code (576 atoms): 36 s on one H100.", "r²SCAN relaxation of the host alone in the perfect supercell, with a search for lower electronic states, in our DFT code (576 atoms): 13 s on one H100.", "r²SCAN relaxation of the defect in the perfect supercell, with a search for lower electronic states, in our DFT code, 3 runs (576 atoms): 16 to 23 s each on one H100.", "HSE06 single point of the defect in the perfect supercell, with a search for lower electronic states, in our DFT code (576 atoms): 26 s on one H100.", "HSE06 single point of the host alone in the perfect supercell, with a search for lower electronic states, in our DFT code (576 atoms): 31 s on one H100.", "dielectric-dependent r²SCAN hybrid single point of the defect in the perfect supercell, with a search for lower electronic states, in our DFT code (576 atoms): 31 s on one H100.", "dielectric-dependent r²SCAN hybrid single point of the host alone in the perfect supercell, with a search for lower electronic states, in our DFT code (576 atoms): 41 s on one H100."]}